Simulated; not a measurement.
{"formula": "Rb2Rh2US6", "space_group": "C2/m", "property": "effective masses", "method": {"name": "r²SCAN without spin–orbit coupling or phonons, as the bare bands' conductivity masses, averaged over each edge's carriers at 300 K", "program": "The DFT code and BoltzTraP2 26.3.1", "known_error": "We have no test on magnets or on bands as narrow as its holes', whose masses depend strongly on the functional, and whose real carriers often hop as small polarons."}, "notes": ["A carrier's mass is the harmonic mean over directions.", "The distance to the next band is the least at one k-point, among the states within 0.1 eV of the edge.", "The masses are averaged over magnetic domains.", "The moments are held in their order, which a real crystal may have lost at 300 K. Another order, even of nearly the same energy, can halve or double a heavy mass.", "Values are capped at 50 mₑ. A heavier mass is only rough, and the interpolation's noise can make it far too light.", "In reality an actinide's 5f bands are much changed by spin–orbit coupling and by correlation, which are left out, so the figures for any edge that is made of them are only a rough guide.", "The remaining notes are on the crystal's structure and ground state.", "A partly filled 5f shell has several states in r²SCAN, and a calculation can end in one that is up to 0.1 eV per atom above the lowest, with another gap and another ranking of the magnetic orders.", "The ground state's moments on uranium are the spins alone, without the orbital moments that spin–orbit coupling brings. The real moments on uranium, and their order, may be quite different, or they may vanish.", "r²SCAN puts the filled 5f levels of uranium too high and the empty ones too low, so the real gap may be much wider than r²SCAN's.", "The ground state's two gaps alone don't show whether spin–orbit coupling has inverted the bands.", "r²SCAN can choose the wrong magnetic order, or give one to a crystal that really has none."], "caution": "Some of these results are doubtful; see the notes after them.", "structure": {"cell": {"a": 6.161, "b": 10.976, "c": 8.132, "beta": 103.75}, "sites": [["Rb", "4g", 0, 0.1594, 0], ["Rh", "4h", 0, 0.3344, 0.5], ["U", "2c", 0, 0, 0.5], ["S", "4i", 0.315, 0, 0.3218], ["S", "8j", 0.235, 0.1835, 0.6747]], "relaxed_in": "r²SCAN", "starting_structure": "a calculated one from the Alexandria database"}, "values": {"electron_mass_mₑ": 1.4, "electron_masses_by_direction_mₑ": {"at 7° from a": 0.91, "along b": 1.3, "at 7° from the normal to the ab plane": 3.6}, "electron_density_of_states_mass_mₑ": 2.2, "effective_density_of_conduction_states_at_300_K_per_cm3": 8e+19, "distance_to_the_next_conduction_band_of_its_spin_eV": 0.28, "hole_mass_mₑ": 22, "hole_masses_by_direction_mₑ": {"along b": 11, "along a": 27, "normal to the ab plane": "over 50"}, "hole_density_of_states_mass_mₑ": 16, "effective_density_of_valence_states_at_300_K_per_cm3": 1.5e+21, "distance_to_the_next_valence_band_of_its_spin_eV": 0.01}, "ground_state": {"method": "r²SCAN", "program": "dft", "energy_above_hull_meV_per_atom": 13, "magnetic_order": "antiferromagnetic"}, "notes_on_the_results": {"notes": ["Holes: 11.3 mₑ along b, 26.8 along a and 130 normal to the ab plane, with a harmonic mean of 22.4. Their density-of-states mass, with all bands and valleys, is 15.6 mₑ. At the edge's own wavevector, the next band of its spin lies 0.03 eV lower. Among the states within 0.1 eV of the edge, that vertical distance falls to about 0.01 eV.", "The gap of these bands, 0.36 eV, is well under HSE06's, 1.85, so their edges may be other states than the real ones, or have other shapes.", "The magnetic cell is twice as large as the crystal's primitive cell. That folds the bands, so the next band can be the same one, brought from another wavevector."]}, "run_times": {"this_property": ["r²SCAN single point with band energies, 6 runs (22 atoms, 180 k-points, spin-polarised): from 1.8 min (bands at 1 k-point) to 6.8 min (bands at 320 k-points) on 16 vCPUs (Intel Xeon), summing to 24 min.", "BoltzTraP2, band interpolation and Boltzmann transport (22 atoms, 8 bands, 572 irreducible k-points): 10 s on 4 vCPUs (AMD EPYC).", "Together these used 6.4 vCPU-hours."]}}